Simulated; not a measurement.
{"formula": "C18H12F4", "space_group": "P-1", "property": "Bader charges", "method": {"name": "r²SCAN+rVV10, with Bader's analysis of the density", "program": "our DFT code", "known_error": "In our tests on over 100 crystals, our DFT code's and VASP's mean charges of an element differed by 0.01 e in the median, and by about 0.3 e at most, in perchlorates, where our DFT code's match a calculation with all the electrons."}, "notes": ["Sites are numbered by element in the order of the structure's list, and are given only where an element's atoms differ by 0.05 e or more.", "A Bader charge is not an oxidation state: in a salt it's usually smaller, and in an alloy it also counts how the atoms share the space.", "Our own script averages the atoms' charges, and gives any maximum of the density on a bond between two like atoms of a non-metal or metalloid to those atoms."], "caution": "The crystal's structure or ground state is in some doubt; see the notes after the results.", "structure": {"cell": {"a": 6.857, "b": 6.826, "c": 7.645, "alpha": 82.14, "beta": 68.59, "gamma": 83.34}, "sites": [["C", "2i", 0.0111, 0.4618, 0.2257], ["C", "2i", 0.0275, 0.7717, 0.3442], ["C", "2i", 0.1071, 0.2822, 0.1395], ["C", "2i", 0.1241, 0.6004, 0.2626], ["C", "2i", 0.1876, 0.1931, 0.61], ["C", "2i", 0.205, 0.4904, 0.7257], ["C", "2i", 0.3088, 0.3219, 0.6431], ["C", "2i", 0.3085, 0.2102, 0.1077], ["C", "2i", 0.3995, 0.0374, 0.0145], ["H", "2i", 0.0083, 0.2006, 0.0962], ["H", "2i", 0.116, 0.8779, 0.371], ["H", "2i", 0.2927, 0.5737, 0.2239], ["H", "2i", 0.3022, 0.9614, 0.964], ["H", "2i", 0.4095, 0.2849, 0.1545], ["H", "2i", 0.476, 0.29, 0.6094], ["F", "2i", 0.2822, 0.025, 0.5334], ["F", "2i", 0.3207, 0.6153, 0.7629]], "relaxed_in": "r²SCAN+rVV10", "starting_structure": "a measured one from the Crystallography Open Database"}, "values": {"mean_charges_e": {"C": 0.11, "H": 0.07, "F": -0.69}, "charges_of_unlike_sites_e": {"C1": 0.05, "C2": 0.02, "C3": -0.04, "C4": -0.02, "C5": 0.48, "C6": 0.48, "C7": 0.06, "C8": -0.02, "C9": -0.04, "H1": 0.05, "H2": 0.1, "H3": 0.06, "H4": 0.04, "H5": 0.05, "H6": 0.11}, "mean_basin_volumes_Å3": {"C": 10.3, "H": 6.7, "F": 15.8}}, "ground_state": {"method": "r²SCAN+rVV10", "program": "our DFT code", "energy_above_hull_meV_per_atom": 247, "magnetic_order": "none"}, "notes_on_the_results": {"notes": ["The remaining notes are on the crystal's structure and ground state.", "Its volume ends 7% smaller and its cell's b ends 8% shorter than in the measured structure from which it began. The calculation leaves out thermal and zero-point expansion.", "In our tests on crystals of molecules, so narrow a gap in r²SCAN+rVV10 was typically 25 to 40% narrower than HSE06's, which may itself be too narrow."]}, "run_times": {"this_property": ["Our DFT code, r²SCAN+rVV10 single point with Bader charges (34 atoms, 120 k-points): 19 s on 16 vCPUs (Intel Xeon)."]}}